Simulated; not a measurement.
{"formula": "RbCuCoSe3", "space_group": "P2_1/m", "property": "band gap", "method": {"name": "HSE06, without phonons or spin–orbit coupling", "program": "dft", "known_error": "In our tests HSE06 closed several narrow gaps, of up to 0.3 eV, and an optical one of 0.75 eV. A zero can also be false where the real crystal has a lower symmetry."}, "notes": ["The calculation keeps the crystal's symmetry, so it could miss a gap that needs orbitals or charges to order, or atoms to pair."], "values": {"band_gap_eV": 0.0}, "structure": {"cell": {"a": 8.521, "b": 3.667, "c": 9.736, "beta": 116.13}, "sites": [["Rb", "2e", 0.0274, 0.25, 0.2639], ["Cu", "2e", 0.528, 0.25, 0.5993], ["Co", "2e", 0.4747, 0.25, 0.1465], ["Se", "2e", 0.3543, 0.25, 0.8756], ["Se", "2e", 0.6668, 0.25, 0.426], ["Se", "2e", 0.72, 0.25, 0.8635]], "relaxed_in": "r²SCAN", "starting_structure": "a calculated one from the Open Quantum Materials Database"}, "ground_state": {"method": "r²SCAN", "program": "dft", "energy_above_hull_meV_per_atom": 54, "band_gap_eV": 0.0, "magnetic_order": "none"}, "run_times": {"this_property": ["HSE06 single point with band energies (12 atoms, 70 k-points, bands at 11 k-points): 78 s on 16 vCPUs (Intel Xeon).", "HSE06 single point (12 atoms, 70 k-points): 50 s on 16 vCPUs (Intel Xeon).", "Together these used 34 vCPU-minutes."]}}